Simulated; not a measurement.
{"fragment": "SiH4", "formula": "SiH4", "covered_by": "I*, 9 in the cell, or 6.7 a nm²", "face": "Mo₃Si(110)", "about": "Part of a network of reactions for the thermal atomic layer deposition of Mo3Si on itself. The slab was cut from the crystal at rev-vdW-DF2's lattice (a = 4.891 Å), and is 6.7 Å thick, with its lowest 44% of atoms held and Si outermost. In rev-vdW-DF2 it had the lowest surface energy of 15 endings of 5 low-index faces that aren't polar, each in its smallest cell, at chemical potentials midway between those of the film's equilibria with its two neighbouring solids. In rev-vdW-DF2's tests of this slab with Cl, CO and an adatom, a finer k-mesh than the energies' moved an energy of adsorption by up to 0.008 eV (0.5%), a wider cell (where the site was the same) by 0.005 eV (0.3%), and more held layers by 0.05 eV (3.1%), where the percentages are of those energies' mean size.", "method": "Plane-wave PAW DFT in our DFT code. rev-vdW-DF2 made the structures and vibrations, from starts that learned potentials proposed, and r²SCAN+rVV10, optB88-vdW and RPBE are single points on those structures. optB88-vdW is close kin to rev-vdW-DF2, so their agreement shows little. RPBE has no dispersion, so it binds large fragments too weakly, to the slab and to each other. A star marks what is adsorbed. Energies are electronic, with no zero-point energy unless they say so. PET-MAD ran with D3 dispersion. The slab is Mo48Si24, with its lowest 32 atoms held, in a cell of 1.35 nm² by 27.5 Å, with a dipole correction. Its k-mesh is 2×2 shifted for structures and 3×3 shifted for energies, which are extrapolated from a Gaussian smearing of 0.2 eV. Each energy had a search for lower electronic states. rev-vdW-DF2's also tested for a magnet, and the other methods have spin only where it found one. In a bond or a structure the slab's atoms are marked (s) and the layer's (l), and z is from the slab's highest atom under the layer alone. Atoms count as bonded within 1.22 times the sum of their covalent radii plus 0.1 Å, and hollows of different stacking aren't told apart. Wavenumbers are with the slab held still, so by the reduced mass the stretch of a bond to one of its atoms is too low, by up to about half where that atom is much the lighter. The layer is held still too, so the stretch of a heavy atom's bond to one of its light atoms can be several times too low. The layer's copies are spectators, and whatever the equation names is added to them. Every structure has that same count, which stay whole on the slab but are arranged anew, and its energy is taken against the layer alone, as its own search arranged it, which needn't be the lowest way. What is added can squeeze the spectators into the rest of a small cell, which can cost more than on a wide face at this coverage. Only a metal atom that is added, bare or in a complex, may bond to spectators, and not if one of its ligands is their like. Any other bond to one counts as another species, and so as another step. Whether such a layer would form, or last at a process's temperature, isn't tested here.", "the_layer_alone_in_rev-vdW-DF2": {"copies_by_their_bonds": {"I to 1 Mo and 1 Si": 7, "I to 1 Mo": 1, "I to 1 Si": 1}}, "known_errors": ["Against 9 binding energies of H, O and small molecules on Ru, Rh and Ir, derived from measurements, the mean absolute error was 0.33 eV (29% of the mean size) in rev-vdW-DF2, 0.49 (43%) in r²SCAN+rVV10, 0.33 (29%) in optB88-vdW and 0.29 (25%) in RPBE. In rev-vdW-DF2, all of them were too strong. RPBE's error is mostly that of NH₃ and two alkanes, which it binds too weakly or not at all. In rev-vdW-DF2, 7 differences between them of over 0.2 eV (0.61 on average) were 25% off, and 100% had the right sign. So rev-vdW-DF2 missed our pass mark (0.2 eV and 25%, with differences under 50% off and 85% right in sign). Trends between faces are barely tested. No measured case had a halogen, a precursor or a large ligand, or was on Mo or a compound.", "That check is of clean faces. Among spectators only two values were checked, water's binding among O on Ru and CO's barrier to burning among O on Rh (with 0.44 of a layer, against the measured 0.5), and the mean absolute error was 0.18 eV (20% of the mean size) in rev-vdW-DF2, 0.33 (37%) in r²SCAN+rVV10, 0.18 (21%) in optB88-vdW and 0.27 (30%) in RPBE. These are too few for a pass.", "A lower arrangement may exist. A fragment that is no step's reactant has seldom had such a start.", "Of 161 random states and tops on covered faces, a search twice as long from another seed found one lower by over 0.1 eV for 29 (18%), by 1.12 eV at most, and only a higher one for 25. It found one for 1 of the 2 that had none.", "In 14 random cases with no spin in the narrower cells, VASP's r²SCAN+rVV10 gave the saddles' heights over their two ends within 0.008 eV of this program's on average (1.0% of their mean size), and 0.04 eV at worst."], "search": "The learned potential PET-MAD relaxed 56 starts, and then 32 changes to the lowest. The starts brought the free molecule down onto the layer or into a hole in it, or took its poses from the clean face, so a lower form may lie behind a barrier. Some were set aside, as two spectators came within bonding distance (8 starts); a spectator rose out of contact with the slab (2 starts); it bonded to a spectator (1 start). Another learned potential relaxed the lowest again. DFT relaxed 5 of the proposed structures.", "reaction": "SiH4(g) → SiH4*", "its_energy_eV": {"covered": {"rev-vdW-DF2": -0.18, "r²SCAN+rVV10": -0.2, "optB88-vdW": -0.25, "RPBE": 0.09, "range": "0.34 eV, 189% of their mean size (0.07 eV without RPBE)", "signs": "differ, but only by RPBE's"}, "clean": {"rev-vdW-DF2": -1.39, "r²SCAN+rVV10": -1.52, "optB88-vdW": -1.25, "RPBE": -0.84}}, "rise_from_the_clean_face_eV": {"rev-vdW-DF2": 1.21, "r²SCAN+rVV10": 1.32, "optB88-vdW": 1.01, "RPBE": 0.93, "range": "0.39 eV, 35% of their mean size (0.31 eV without RPBE)", "signs": "agree"}, "in_rev-vdW-DF2": {"bonded": "it lies clear of the slab", "bonded_on_the_clean_face": "Si to 2 Mo and 2 Si; H to 1 Mo (×2)", "bonds_to_the_slab_Å": "none, and the nearest contact is 4.58 Å", "own_bonds_Å": {"Si1–H2": 1.49, "Si1–H3": 1.49, "Si1–H4": 1.49, "Si1–H5": 1.49}, "bader_charge_e": -0.01, "bader_charges_e": {"Si1": 2.62, "H2": -0.66, "H3": -0.66, "H4": -0.66, "H5": -0.66}, "work_function_eV": {"the_layer_alone": 4.97, "with_it": 4.97}, "wavenumbers_cm-1": "38 41 58 103 113 131 876 883 884 942 946 2164 2171 2174 2181", "to_the_nearest_spectators_Å": ["H4–I(l) 3.27", "H3–I(l) 3.44", "H4–I(l) 4.02"], "structure_Å": "Si1 0.00 0.00 5.36; H2 1.07 0.24 6.37; H3 0.17 -1.36 4.78; H4 0.11 1.02 4.27; H5 -1.34 0.11 6.00; I(l) -1.71 2.32 1.89; I(l) -0.37 -2.99 1.80; I(l) 2.16 3.58 1.94"}, "notes": ["SiH4* is bound differently on the clean face (Si to 2 Mo and 2 Si; H to 1 Mo (×2)), so the two faces' values are of unlike states."], "doubts": ["Some of these results are doubtful; see the notes after them."], "notes_on_the_results": {"doubts": ["In rev-vdW-DF2 1 of 5 starts of SiH4* didn't stay as they were. The lowest of those became SiH3* + H*, 0.62 eV above the given state, which may be short-lived."]}, "run_times": ["a search for a fragment's layers with the learned potential PET-MAD (84 atoms): 1,198 s on 16 vCPUs (AMD EPYC).", "anneals by molecular dynamics, and relaxations with a learned potential, and not DFT (81 atoms): 72 s on one shared H100.", "relaxations with a learned potential, and not DFT, 2 runs (81 to 86 atoms): 2 s each on one shared H100.", "rev-vdW-DF2 relaxation of a slab in our DFT code, 9 runs (81 to 86 atoms): 75 to 318 s each on 16 vCPUs (AMD EPYC, Intel Xeon).", "rev-vdW-DF2 single point on a slab in our DFT code, with a search for lower electronic states, 7 runs (81 to 86 atoms): 28 to 657 s each on 16 vCPUs (AMD EPYC, Intel Xeon).", "a search for a fragment's poses with the learned potential PET-MAD (77 atoms): 244 s on 16 vCPUs (AMD EPYC).", "a search for a fragment's poses among spectators with the learned potential PET-MAD (86 atoms): 558 s on 16 vCPUs (Intel Xeon).", "r²SCAN+rVV10 single point on a slab in our DFT code, with a search for lower electronic states, 4 runs (81 to 86 atoms): 152 to 507 s each on 16 vCPUs (AMD EPYC, Intel Xeon).", "optB88-vdW single point on a slab in our DFT code, with a search for lower electronic states, 4 runs (81 to 86 atoms): 48 to 206 s each on 16 vCPUs (AMD EPYC, Intel Xeon).", "RPBE single point on a slab in our DFT code, with a search for lower electronic states, 4 runs (81 to 86 atoms): 48 to 123 s each on 16 vCPUs (AMD EPYC, Intel Xeon).", "rev-vdW-DF2 force constants of an adsorbate by finite differences in our DFT code (86 atoms): 812 s on 16 vCPUs (Intel Xeon).", "rev-vdW-DF2 relaxation with a molecule's height held in our DFT code, with the learned potential PET-MAD choosing the steps (86 atoms): 280 s on 16 vCPUs (Intel Xeon)."]}